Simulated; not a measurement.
{"property": "formation energy and charge levels of a defect in a 2D semiconductor or insulator", "host": "monolayer SnS₂ (1T)", "formula": "SnS2", "defect": "the atoms of CH on a site of S", "symbol": "CH_S", "series": ["Groups on a site of S, in monolayer SnS₂, with what is put in changing", "Monolayers with CH on the site of an anion, with the host changing"], "method": "Plane-wave PAW DFT in our DFT code, on a free-standing monolayer that repeats only in its plane, with no symmetry and no vibrations. r²SCAN+rVV10 made 77 rough relaxations in a cell of 36 sites at one k-point, from different sites, remade bonds, random moves and net spins, and from the lowest neutral shapes among 120 relaxations in the learned potential PET-MAD and in another. r²SCAN+rVV10 relaxed the lowest few at each charge in the main cell of 108 sites at Γ, and HSE06, which has no dispersion here, relaxed the lowest few of those, and each charge's shape at the next. r²SCAN+rVV10 also tried HSE06's lowest. rev-vdW-DF2 relaxed only r²SCAN+rVV10's lowest, or failing that HSE06's. Each of these three functionals has its own lattice, which is held. Forces were brought under 0.025 eV/Å. The charges from −2 to +2 were tried. The screened hybrid is a single point on HSE06's structure. It is r²SCAN with a share of exact exchange that follows the sheet's calculated screening, from 13% at short range to 100% at long range. Spin–orbit coupling is only in the values that name it, which are single points with any moment along the normal. Each listed charge's lowest state in the main cell was tested by our DFT code's search for lower electronic states. A charged cell is corrected to a lone defect by our own form of the dielectric-slab correction (after Komsa and others, Phys. Rev. X 4, 031044), with r²SCAN+rVV10's static polarisabilities and the far atoms' potentials.", "lab_check_and_known_error": "This kind missed its lab check for levels, sites and ionisation energies, and passed it for the type of doping. The levels were measured by tunnelling in Mo and W dichalcogenides on substrates, while these sheets are free, and are themselves uncertain by 0.1 to 0.35 eV. With spin–orbit shifts added, HSE06's one-electron levels missed 21 measured depths by 0.30 eV on average (14% of the gap, against a mark of 10%), mostly by being shallower, and ordered 87% of clearly different pairs rightly. Its charge transition levels missed 12 by 0.29 eV (15%), the screened hybrid's by 0.27 (14%), and both ordered only 55% rightly. HSE06 had the measured type of doping in 24 of 26 cases, and the site, shape or spin in 10 of 14, some of them measured on thicker crystals, and two hosts' ionisation energies missed by 3% on average. Before doubtful measurements were set aside those were 25 of 29, 10 of 15 and, for three hosts, 6%. No formation energy was checked against a measurement. In r²SCAN+rVV10, and mostly in Mo and W dichalcogenides, a cell about twice as large moved formation energies and levels by 0.02 eV on average (under 1% of the mean energy or gap), though a shallow carrier's can move by 0.2. In that functional VASP repeated 49 formation energies to 0.02 eV on average (0.7% of their mean size), and 99 levels to under 0.01 eV (0.3% of the gap). In 59 cases from across this kind, a search with three times the starts found an HSE06 state that was over 0.1 eV lower (4% of a typical gap) at 10 of 195 charges, by up to 0.85 eV, though at none in a Mo or W dichalcogenide.", "definitions": "A defect counts as named while its guests stay near their sites and no other atom leaves its own by most of a bond. Other defects of the same atoms, such as swaps, weren't searched in full. Charge transition levels are thermodynamic, between the lowest shapes and spins found at each charge, and include the weakly screened energy of charging a sheet in vacuum. Of the band gaps, only the screened hybrid's and G₀W₀'s have that energy too, so a level just beyond another method's edge (a negative depth) can be inside a free sheet's gap. The screened hybrid's depths can be a few tenths of an eV too large, as its gap is mostly wider than G₀W₀'s and lacks spin–orbit coupling. A substrate or a dielectric would narrow the gap, and make donors and acceptors shallower. A carrier spreads over the cell if its mean weight on the outer half of the atoms is over 60% of that on all. A charge that is only such a carrier isn't counted, and a method that doesn't hold a charge has no value for its levels. A defect that is positive at mid-gap acts as a donor, and one that is negative as an acceptor, while a neutral one may still be a deep trap. There two charges are given where a level lies within 0.1 eV, and a neutral defect's spread carrier counts as given up. The screening length is 2π times the in-plane polarisability. One-electron levels are Kohn–Sham eigenvalues above that method's valence band, aligned by the far atoms with no charge correction. They're among the ten bands on either side of the last filled one, less those that spread over the cell. Without spin or spin–orbit coupling each holds two electrons. HSE06's solid reservoirs have r²SCAN+rVV10's cells, which are scaled to its own minimum unless they hold layers, chains or molecules. In a limit that is rich in one of the host's elements, the monolayer sets the other's, and no further compound is considered. A method in which the monolayer is unstable against its elements has no such limits. Heights count from the bent sheet, and nearest atoms are in Å from the defect's middle, with z along the normal. Moments are Hirshfeld's. A small v is a vacancy.", "notes": ["At the charge -2, r²SCAN+rVV10 didn't hold a further electron at the defect.", "The charge +3 wasn't tried, and may be stable too.", "In HSE06 the charge +2 isn't listed as stable, since it's the lowest only at Fermi levels where the perfect sheet itself traps carriers, or within 0.05 eV of those.", "In the screened hybrid the charge +2 is stable over less than 0.15 eV, which is within the method's error."], "host_values": {"lattice_constants_Å": {"HSE06": [3.66], "r²SCAN+rVV10": [3.655], "rev-vdW-DF2": [3.683]}, "bonds_in_HSE06_Å": {"Sn–S": [2.56]}, "band_gap_eV": {"HSE06": 2.52, "screened hybrid": 3.58, "r²SCAN+rVV10": 1.95, "rev-vdW-DF2": 1.48, "r²SCAN+rVV10 with spin–orbit coupling": 1.96, "G₀W₀ from r²SCAN, on HSE06's structure": 3.38}, "valence_band_from_the_vacuum_eV": {"HSE06": -7.44, "screened hybrid": -8.03, "r²SCAN+rVV10": -7.11, "rev-vdW-DF2": -6.95, "r²SCAN+rVV10 with spin–orbit coupling": -7.11}, "static_screening_length_in_r²SCAN+rVV10_Å": 46.2, "carriers_trapped_by_the_perfect_sheet": {"about": "In the same cells and methods, the sheet with no defect was searched for a pair of holes or of electrons that traps itself, from joined atoms and broken bonds, and in HSE06 for a single carrier, from a few distortions. A positive depth means that they are lower trapped than in the band, and a negative one that the state is metastable. No barrier to trapping was calculated, and none of this was checked against a measurement.", "states": [{"carriers": "two holes", "structure_in_HSE06": "Of the host's atoms, these have drawn together: S–S from 3.66 to 2.11 Å. Of the host's atoms, these have drawn apart: S–Sn from 2.56 to 3.73 Å and S–Sn from 2.56 to 3.74 Å. The sheet bends by 0.2 Å across the cell.", "transition": "(+2/0)", "above_the_valence_band_eV": {"HSE06": 0.08, "screened hybrid": 0.51, "r²SCAN+rVV10": -0.37}}]}, "formation_energy_eV_per_formula_unit": {"HSE06": -1.36, "r²SCAN+rVV10": -1.38, "rev-vdW-DF2": -1.11}}, "formation_energy_when_neutral_eV": {"from graphite, H₂ gas and α-S": {"HSE06": 3.56, "r²SCAN+rVV10": 3.41, "rev-vdW-DF2": 3.28}, "on the two limits": "They are lower bounds, since a guest's own compounds with the host's elements may form first, which can raise them by several eV.", "Sn-rich, with C from graphite and H from H₂ gas": {"HSE06": 2.88, "r²SCAN+rVV10": 2.72, "rev-vdW-DF2": 2.73}, "S-rich, with C from graphite and H from H₂ gas": {"HSE06": 3.56, "r²SCAN+rVV10": 3.41, "rev-vdW-DF2": 3.28}}, "charge_with_the_Fermi_level_at_mid_gap": {"HSE06": "+1 or -1", "screened hybrid": "-1", "r²SCAN+rVV10": "-1", "rev-vdW-DF2": "+1 or -1"}, "charges_stable_within_the_gap": {"HSE06": [1, -1], "screened hybrid": [2, 1, -1]}, "charge_transition_levels": [{"transition": "(+2/+1)", "from_the_vacuum_eV": {"HSE06": -7.39, "screened hybrid": -7.45, "r²SCAN+rVV10": -7.38, "rev-vdW-DF2": -7.38, "r²SCAN+rVV10 with spin–orbit coupling": -7.38}, "above_the_valence_band_eV": {"HSE06": 0.06, "screened hybrid": 0.57, "r²SCAN+rVV10": -0.27, "rev-vdW-DF2": -0.43, "r²SCAN+rVV10 with spin–orbit coupling": -0.27}, "below_the_conduction_band_eV": {"HSE06": 2.47, "screened hybrid": 3.01, "r²SCAN+rVV10": 2.22, "rev-vdW-DF2": 1.92, "r²SCAN+rVV10 with spin–orbit coupling": 2.23}, "notes_on_the_results": {"caution": ["In HSE06 and the screened hybrid the perfect sheet's own level for trapped holes is deeper than this one or within 0.2 eV of it, so in this step the defect holds them little better, if at all."]}}, {"transition": "(+1/0)", "from_the_vacuum_eV": {"HSE06": -5.95, "screened hybrid": -6.23, "r²SCAN+rVV10": -6.31, "rev-vdW-DF2": -6.1, "r²SCAN+rVV10 with spin–orbit coupling": -6.31}, "above_the_valence_band_eV": {"HSE06": 1.49, "screened hybrid": 1.8, "r²SCAN+rVV10": 0.8, "rev-vdW-DF2": 0.85, "r²SCAN+rVV10 with spin–orbit coupling": 0.8}, "below_the_conduction_band_eV": {"HSE06": 1.03, "screened hybrid": 1.79, "r²SCAN+rVV10": 1.15, "rev-vdW-DF2": 0.64, "r²SCAN+rVV10 with spin–orbit coupling": 1.15}, "notes_on_the_results": {"caution": ["In HSE06 the charge 0 is never the lowest (negative U)."]}}, {"transition": "(0/-1)", "from_the_vacuum_eV": {"HSE06": -6.47, "screened hybrid": -6.49, "r²SCAN+rVV10": -6.35, "rev-vdW-DF2": -6.35, "r²SCAN+rVV10 with spin–orbit coupling": -6.35}, "above_the_valence_band_eV": {"HSE06": 0.97, "screened hybrid": 1.54, "r²SCAN+rVV10": 0.76, "rev-vdW-DF2": 0.6, "r²SCAN+rVV10 with spin–orbit coupling": 0.76}, "below_the_conduction_band_eV": {"HSE06": 1.55, "screened hybrid": 2.05, "r²SCAN+rVV10": 1.19, "rev-vdW-DF2": 0.89, "r²SCAN+rVV10 with spin–orbit coupling": 1.2}, "notes_on_the_results": {"caution": ["In HSE06 the charge 0 is never the lowest (negative U)."]}}, {"transition": "(+1/-1)", "from_the_vacuum_eV": {"HSE06": -6.21, "screened hybrid": -6.36, "r²SCAN+rVV10": -6.33, "rev-vdW-DF2": -6.22, "r²SCAN+rVV10 with spin–orbit coupling": -6.33}, "above_the_valence_band_eV": {"HSE06": 1.23, "screened hybrid": 1.67, "r²SCAN+rVV10": 0.78, "rev-vdW-DF2": 0.72, "r²SCAN+rVV10 with spin–orbit coupling": 0.78}, "below_the_conduction_band_eV": {"HSE06": 1.29, "screened hybrid": 1.92, "r²SCAN+rVV10": 1.17, "rev-vdW-DF2": 0.76, "r²SCAN+rVV10 with spin–orbit coupling": 1.17}}], "agreement_of_the_methods": "HSE06, r²SCAN+rVV10 and rev-vdW-DF2 agree on the sign of the formation energy from the elements, and span 0.28 eV, or 8% of the largest. HSE06, screened hybrid, r²SCAN+rVV10 and rev-vdW-DF2 agree on its charge at mid-gap, though a level lies close to there. From the vacuum, the 4 functionals' (+2/+1) levels span 0.07 eV, or 3% of HSE06's gap. From the vacuum, the 4 functionals' (+1/0) levels span 0.36 eV, or 14% of HSE06's gap. From the vacuum, the 4 functionals' (0/-1) levels span 0.14 eV, or 6% of HSE06's gap. From the vacuum, the 4 functionals' (+1/-1) levels span 0.15 eV, or 6% of HSE06's gap.", "states": [{"charge": 2, "method": "HSE06", "net_spin_μB": 1, "structure": "One S lies 0.51 Å outwards and 1.08 Å sideways from a site of S, with 1 C at 1.72 Å and 1 Sn at 2.69 Å. From it, that site's other neighbours are 2 Sn at 3.03 and 4.04 Å. One C lies 0.08 Å inwards and 1.17 Å sideways from a site of S, with 1 H at 1.09 Å, 1 S at 1.72 Å and 2 Sn at 2.23 and 2.39 Å. From it, that site's other neighbours are 1 Sn at 3.91 Å. One H lies 0.72 Å outwards and 0.58 Å sideways from a site of S, with 1 C at 1.09 Å. Those two sites are 3.66 Å apart, in one plane of atoms. The sheet bends by 0.2 Å across the cell.", "largest_moments_μB": ["S 0.42", "C 0.14", "S 0.11", "Sn 0.05", "Sn 0.05"], "Bader_charges_e": ["S -0.10", "C -0.74", "H +0.10"], "one_electron_levels_in_the_gap_eV": {"HSE06": ["0.25: up, filled, 75% on S, 13% on C, 10% on Sn", "1.44: down, empty, 71% on S, 16% on Sn, 11% on C"], "r²SCAN+rVV10 with spin–orbit coupling": ["0.23: filled", "0.84: empty"]}, "charge_correction_eV": 2.41, "nearest_atoms": ["S -0.71 -0.41 1.88", "C 0.87 -0.09 1.28", "H 1.48 0.36 2.06", "Sn 0.35 1.19 -0.46", "Sn 1.85 -1.97 0.15", "Sn -1.60 -2.11 0.00", "Sn -3.68 1.28 -0.27", "S 0.13 -3.27 1.52", "Sn 4.11 1.33 -0.38", "S 0.11 -1.08 -1.59", "S 0.24 3.22 1.19", "S 3.68 -0.89 -1.32", "S -3.41 -0.92 -1.37", "S 3.77 -2.94 1.55", "S -3.41 3.20 1.31", "S 3.81 3.20 1.23", "S -5.24 0.19 1.41", "S 5.62 0.25 1.37", "S -1.65 2.15 -1.56", "S -3.43 -3.01 1.48", "S 2.13 2.26 -1.74"]}, {"charge": 1, "method": "HSE06", "net_spin_μB": 0, "structure": "One C lies 0.19 Å inwards and 1.27 Å sideways from a site of S, with 1 H at 1.09 Å, 1 S at 1.81 Å and 2 Sn at 2.15 and 2.29 Å. From it, that site's other neighbours are 1 Sn at 3.93 Å. One H lies 0.66 Å outwards and 0.76 Å sideways from a site of S, with 1 C at 1.09 Å. Of the host's atoms, these have drawn apart: S–Sn from 2.56 to 3.53 Å. The sheet bends by 0.2 Å across the cell.", "Bader_charges_e": ["C -0.74", "H +0.08"], "one_electron_levels_in_the_gap_eV": {"HSE06": ["0.07: filled, 87% on S, 8% on Sn", "0.59: filled, 74% on S, 12% on C, 12% on Sn"], "r²SCAN+rVV10 with spin–orbit coupling": ["0.06 (×2): filled", "0.52 (×2): filled"]}, "charge_correction_eV": 0.6, "nearest_atoms": ["C -0.27 -0.23 1.15", "H 0.27 0.23 1.98", "S -1.99 -0.42 1.66", "Sn -0.67 0.99 -0.58", "Sn 0.71 -2.10 0.25", "Sn 3.05 1.18 -0.41", "S -0.95 -1.30 -1.67", "S -0.78 3.11 1.16", "Sn -2.64 -2.24 0.01", "S 2.61 -1.04 -1.29", "S -0.97 -3.48 1.56", "S 2.72 -3.10 1.57", "S 2.77 3.05 1.21", "S 4.58 0.12 1.37", "S 1.12 2.15 -1.81"], "next_states_found": [{"higher_by_eV": {"HSE06": 1.32}, "net_spin_μB": 2, "structure": "One C lies 0.39 Å inwards from a site of S, with 1 H at 1.10 Å and 3 Sn at 2.41 Å. One H lies 0.71 Å outwards from a site of S, with 1 C at 1.10 Å."}]}, {"charge": 0, "method": "HSE06", "net_spin_μB": 1, "structure": "One C lies 0.47 Å inwards and 0.09 Å sideways from a site of S, with 1 H at 1.10 Å and 3 Sn at 2.22 (×2) and 2.43 Å. One H lies 0.62 Å outwards from a site of S, with 1 C at 1.10 Å.", "largest_moments_μB": ["C 0.44", "S 0.13", "Sn 0.06"], "Bader_charges_e": ["C -0.91", "H +0.08"], "one_electron_levels_in_the_gap_eV": {"HSE06": ["0.10: up, filled, 78% on S, 12% on C, 8% on Sn", "0.19: down, filled, 73% on S, 16% on C, 9% on Sn", "1.25: down, empty, 51% on S, 30% on C, 15% on Sn"], "r²SCAN+rVV10 with spin–orbit coupling": ["0.13: filled", "0.19: filled", "0.67: empty"]}, "nearest_atoms": ["C -0.02 -0.01 0.91", "H 0.02 0.01 2.00", "Sn 0.08 -2.01 -0.04", "Sn -1.70 1.07 -0.05", "Sn 1.84 1.06 -0.23", "S -1.81 -1.05 -1.53", "S 1.92 -1.06 -1.61", "S 0.04 2.20 -1.61", "S 1.84 3.11 1.34", "S 3.62 0.03 1.34", "S -3.56 0.03 1.44", "S -1.76 -3.11 1.44", "S -1.73 3.20 1.40", "S 1.91 -3.11 1.40"], "next_states_found": [{"higher_by_eV": {"HSE06": 0.42}, "net_spin_μB": 1, "structure": "One C lies 0.24 Å inwards and 1.26 Å sideways from a site of S, with 1 H at 1.09 Å, 1 S at 1.80 Å and 2 Sn at 2.16 and 2.29 Å. From it, that site's other neighbours are 1 Sn at 3.92 Å. One H lies 0.60 Å outwards and 0.74 Å sideways from a site of S, with 1 C at 1.09 Å. Of the host's atoms, these have drawn apart: S–Sn from 2.56 to 3.29 Å. The sheet bends by 0.3 Å across the cell."}]}, {"charge": -1, "method": "HSE06", "net_spin_μB": 0, "structure": "One C lies 0.51 Å inwards from a site of S, with 1 H at 1.09 Å and 3 Sn at 2.19 Å. One H lies 0.58 Å outwards from a site of S, with 1 C at 1.09 Å.", "Bader_charges_e": ["C -1.08", "H +0.05"], "one_electron_levels_in_the_gap_eV": {"HSE06": ["0.35 (×2): filled, 69% on S, 19% on C, 10% on Sn"], "r²SCAN+rVV10 with spin–orbit coupling": ["0.09 (×4): filled", "0.36 (×4): filled"]}, "charge_correction_eV": 0.59, "nearest_atoms": ["C 0.00 0.00 0.89", "H 0.00 0.00 1.98", "Sn 1.71 0.99 -0.04", "Sn 0.00 -1.98 -0.04", "Sn -1.72 0.99 -0.04", "S -1.90 -1.10 -1.59", "S 0.00 2.19 -1.59", "S 1.90 -1.10 -1.59", "S 1.80 3.16 1.42", "S -1.80 3.16 1.42", "S 1.84 -3.14 1.42", "S 3.64 -0.02 1.42", "S -1.84 -3.14 1.42", "S -3.65 -0.02 1.42"]}], "lowest_neutral_shapes_of_the_search": [{"method": "r²SCAN+rVV10, roughly, in the small cell", "above_the_lowest_eV": 0.0, "net_spin_μB": 1, "structure": "One C lies 0.47 Å inwards and 0.09 Å sideways from a site of S, with 1 H at 1.10 Å and 3 Sn at 2.23 (×2) and 2.42 Å. One H lies 0.62 Å outwards from a site of S, with 1 C at 1.10 Å."}, {"method": "r²SCAN+rVV10, roughly, in the small cell", "above_the_lowest_eV": 0.75, "net_spin_μB": 1, "structure": "One C lies 0.23 Å inwards and 1.22 Å sideways from a site of S, with 1 H at 1.09 Å, 1 S at 1.80 Å and 2 Sn at 2.17 and 2.30 Å. From it, that site's other neighbours are 1 Sn at 3.84 Å. One H lies 0.60 Å outwards and 0.71 Å sideways from a site of S, with 1 C at 1.09 Å. Of the host's atoms, these have drawn apart: S–Sn from 2.57 to 3.31 Å. The sheet bends by 0.2 Å across the cell."}, {"method": "r²SCAN+rVV10, roughly, in the small cell", "above_the_lowest_eV": 1.22, "net_spin_μB": 1, "structure": "One C lies 1.43 Å inwards and 1.28 Å sideways from a site of S, with 1 H at 1.09 Å, 1 S at 1.84 Å and 2 Sn at 2.12 Å. From it, that site's other neighbours are 1 Sn at 3.39 Å. One H lies 0.94 Å from the sheet's middle plane, in line with a site of S on the sheet's far side along the normal, with 1 C at 1.09 Å."}], "run_times": ["r²SCAN+rVV10 single point in our DFT code (36 atoms): 12 s on 4 vCPUs (AMD EPYC).", "r²SCAN+rVV10 rough relaxations of the search, up to eight in turn, in our DFT code, 14 runs (37 atoms): 73 to 1,353 s each on 4 vCPUs (AMD EPYC, Intel Xeon).", "relaxations with a learned potential, and not DFT (37 atoms): 11 s on one shared H100.", "relaxations with the learned potential PET-MAD, and not DFT (37 atoms): 89 s on 16 vCPUs (AMD EPYC).", "r²SCAN+rVV10 single point in our DFT code, 6 runs (108 to 109 atoms): 35 to 128 s each on 16 vCPUs (AMD EPYC, Intel Xeon).", "r²SCAN+rVV10 relaxation in our DFT code, 8 runs (109 atoms): 88 to 519 s each on 16 vCPUs (AMD EPYC, Intel Xeon).", "HSE06 single point in our DFT code (108 atoms): 15 s on one H200.", "HSE06 relaxation in our DFT code (109 atoms): 499 s on 16 vCPUs (AMD EPYC).", "HSE06 relaxation in our DFT code, 9 runs (109 atoms): 13 to 34 s each on one H200.", "HSE06 search for a lower electronic state in our DFT code, 4 runs (109 atoms): 34 to 43 s each on one H200.", "r²SCAN+rVV10 search for a lower electronic state in our DFT code, 4 runs (109 atoms): 171 to 318 s each on 16 vCPUs (AMD EPYC, Intel Xeon).", "screened hybrid single point in our DFT code (108 atoms): 28 s on one H200.", "screened hybrid single point with a search for a lower electronic state in our DFT code, 4 runs (109 atoms): 47 to 110 s each on one H200.", "rev-vdW-DF2 single point in our DFT code (108 atoms): 37 s on 16 vCPUs (AMD EPYC).", "rev-vdW-DF2 relaxation with a search for a lower electronic state in our DFT code, 4 runs (109 atoms): 64 to 308 s each on 16 vCPUs (AMD EPYC, Intel Xeon).", "r²SCAN+rVV10 spin–orbit single point in our DFT code (108 atoms): 14 s on one H200.", "r²SCAN+rVV10 spin–orbit single point with a search for a lower electronic state in our DFT code, 4 runs (109 atoms): 11 to 29 s each on one H200."]}